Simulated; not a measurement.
{"formula": "WSi2", "space_group": "I4/mmm", "property": "dilute substitutional solute", "of": {"solute": "Ta"}, "method": {"name": "r²SCAN supercell, relaxed in a fixed cell and corrected for its strain", "program": "dft", "known_error": "In pure non-magnetic metals, plain r²SCAN missed 22 measured heats of solution by 0.13 eV on average and up to 0.5, 32 changes of volume by 0.6 Å³ and up to 3.8, with transition metals' the worst, and 18 bindings with a vacancy by 0.07 eV and up to 0.2, and all three heats at saturation were 0.3 to 0.7 eV too high; no compound was checked."}, "notes": ["One atom of Ta took the place of one of W or Si in a supercell of 60 atoms that repeats every 10.2 Å, and the atoms were relaxed in the fixed cell. Each of two unlike sites was calculated.", "No site between the atoms was calculated. Each relaxation kept its starting symmetry, so a lower form with less would have been missed. Zero-point motion and the entropy of vibrations are left out.", "The values leave out spin–orbit coupling."], "caution": "Some of these results are doubtful; see the notes after them.", "structure": {"cell": {"a": 3.212, "c": 7.803}, "sites": [["W", "2a", 0, 0, 0], ["Si", "4e", 0, 0, 0.3349]], "relaxed_in": "r²SCAN", "starting_structure": "a measured one from the Crystallography Open Database"}, "values": {"replaces": "W", "heat_of_solution_from_its_element_eV": -1.1, "chemical_potential_of_the_replaced_atom_for_that_heat_from_its_element_eV": -0.94, "heat_of_solution_at_saturation_eV": 0.28, "change_of_volume_Å3_per_solute_atom": 2.7, "strongest_binding_with_a_neighbouring_vacancy_eV": null}, "ground_state": {"method": "r²SCAN", "program": "dft", "energy_above_hull_meV_per_atom": 0, "magnetic_order": "none"}, "notes_on_the_results": {"notes": ["With a vacancy of Si at 2.61 Å, a check fails. The electrons or holes that it frees crowd the bands of so small a supercell, which can make its energy far too high. So any figure below for the binding energy is only as calculated, and doesn't count as a value.", "Its heat of solution on W is −1.10 eV, counted from bcc Ta (space group Im-3m), so dissolving it gives off heat. That is for the growth of the host that favours the solute most, with a chemical potential, counted from the element at 0 K, of −0.94 eV for W, in equilibrium with elemental Si. It would be 2.13 eV on Si, in the growth that favours each. So those differences aren't site preferences. In a growth in which the host is poorest in W, the Ta prefers the site of W to that of Si by 3.69 eV. In a growth in which the host is poorest in Si, the Ta prefers the site of W to that of Si by 2.32 eV. At saturation the heat on W is 0.28 eV, with chemical potentials, counted from the elements at 0 K, of −0.94 eV for Ta and −0.49 eV for W, in equilibrium with solid TaSi₂ from the Materials Project. The higher that is, the less dissolves.", "Relaxing moves the nearest atoms: 10 Si by 0.01 Å outwards on average. By the cell's stress and the host's bulk modulus, each atom of Ta would swell the crystal by 2.7 Å³, or 20% of a mean atom's volume. The Ta has next to no moment.", "Its binding energy with a vacancy of Si at 2.61 Å is −0.14 eV, so they repel. There the Ta, which is on W, hardly moves towards the empty site or away. With other neighbours it is −0.26 eV for W at 3.21 Å and −0.43 eV for Si at 2.61 Å. Each is counted from the solute and the vacancy in cells of their own, with every cell corrected for its strain. A lone vacancy takes 2.21 eV on W and 2.37 eV on Si, in the growth for which the heat of solution is given.", "The remaining notes are on the crystal's structure and ground state.", "Learned potentials relaxed some other structures of this formula and put them higher, and DFT didn't calculate them, so one may still be lower."]}, "run_times": {"this_property": ["Choice of a supercell: 3 s on 16 vCPUs (AMD EPYC).", "r²SCAN single point (3 atoms, 4,000 k-points): 46 s on 4 vCPUs (Intel Xeon 6975P-C).", "r²SCAN single point, 19 runs: from 13 s (3 atoms, 4,000 k-points) to 5.8 min (59 atoms, 200 k-points, spin-polarised) on 16 vCPUs (AMD EPYC), summing to 28 min.", "r²SCAN relaxation in a fixed cell, 15 runs (3×3×3 k-mesh): from 20 s to 74 s (both of those: 59 atoms, 6 steps) on 16 vCPUs (AMD EPYC), summing to 9.8 min.", "Together these used 10 vCPU-hours.", "Its runs, timed or not, include those on the perfect crystal, but not any shared ones behind its elements' energies and its competing phases."]}}